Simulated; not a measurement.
{"formula": "K4Ce3PuSe8", "space_group": "R-3m", "property": "magnetic ground state among collinear orders", "method": {"name": "r²SCAN+rVV10", "program": "dft", "known_error": "On compounds of Ce, Yb and the actinides in our tests, it told rightly whether a magnet has a net moment or is an antiferromagnet in 29 of 41, and gave moments to 30 of 43 that have no magnetic order."}, "notes": ["The moments are spins alone, and a site's is that within a sphere whose radius is about 0.4 of its atom's shortest bond.", "A label such as Se2 counts that element's sites, in the structure's order.", "The values with spin–orbit coupling rest on a further run, with no atom moved and the spins started along c. All the others leave it out. A small change in Ce's spin doesn't show that the coupling matters little.", "r²SCAN leaves the 4f electron of trivalent Ce at the Fermi level, which can make an insulator a metal. A partly filled 4f shell has several states in r²SCAN, and a calculation can end in one that is up to 0.1 eV per atom above the lowest.", "A partly filled 5f shell has several states in r²SCAN, and a calculation can end in one that is up to 0.1 eV per atom above the lowest, with another gap and another ranking of the magnetic orders.", "The moments on plutonium are the spins alone, without the orbital moment, which opposes the spin and is usually as large or larger. The real moments on plutonium, and their order, may be quite different, or they may vanish. With five 5f electrons plutonium's real moment is about 1 μB at most, and with six it is zero, so a larger spin here doesn't mean a larger real moment.", "The fillings of the 5f orbitals in these states weren't compared, so some of the difference between them may not be a coupling of the spins.", "r²SCAN puts the filled 5f levels of plutonium too high and the empty ones too low, so the real gap may be much wider than r²SCAN's.", "The moment on Ce is the spin alone, without the orbital moment, which opposes the spin and is usually larger."], "caution": "Some of these results are doubtful; see the notes after them.", "values": {"magnetic_order": "antiferromagnetic", "kind_of_order_is_decided_in_this_method": false, "net_moment_μB_per_formula_unit": 0.0, "site_moments_μB": {"Ce": [1.01, -1.01], "Pu": [4.84, -4.84], "Se2": 0.0}, "with_spin_orbit": {"sizes_of_spin_moments_μB": {"Ce": 1.0, "Pu": 4.66}}, "without_it_on_the_same_k_points": {"sizes_of_spin_moments_μB": {"Ce": 1.01, "Pu": 4.84}}, "list_of_orders": [{"order": "the ground state's order (spins opposed in 1/3 of the Ce–Ce pairs at 4.35 Å, 1/3 at 7.93 Å and 1/3 of the Ce–Pu pairs at 4.35 Å)", "energy_meV_per_magnetic_atom": -27}, {"order": "parallel spins", "energy_meV_per_magnetic_atom": 0}, {"order": "spins opposed in none of the Ce–Ce pairs at 4.35 Å, all at 7.93 Å and none of the Ce–Pu pairs at 4.35 Å", "energy_meV_per_magnetic_atom": 28}, {"order": "Ce opposed to Pu (spins opposed in none of the Ce–Ce pairs at 4.35 Å, none at 7.93 Å and all of the Ce–Pu pairs at 4.35 Å)", "energy_meV_per_magnetic_atom": 32}]}, "structure": {"cell": {"a": 8.707, "c": 22.55}, "sites": [["K", "3a", 0, 0, 0], ["K", "9e", 0.5, 0, 0], ["Ce", "9d", 0.5, 0, 0.5], ["Pu", "3b", 0, 0, 0.5], ["Se", "6c", 0, 0, 0.2383], ["Se", "18h", 0.1651, 0.8349, 0.5707]], "relaxed_in": "r²SCAN+rVV10", "starting_structure": "a calculated one from the Alexandria database"}, "ground_state": {"method": "r²SCAN+rVV10", "program": "dft", "energy_above_hull_meV_per_atom": 1}, "notes_on_the_results": {"notes": ["Its opposed spins lie so far apart that its lead over parallel ones probably comes from another filling of the orbitals, and not from their coupling, so the kind of order isn't decided.", "By their coarse meshes of k-points, the list's energies can be several meV off.", "Pu spins are opposed in 2/3 of the Pu–Pu pairs at 8.71 Å and in 1/3 at 9.04 Å. Ce spins are opposed in 1/3 of the Ce–Ce pairs at 4.35 Å. The spins form (101) layers 3.6 Å apart, two up and two down.", "This is the lowest state found from five collinear starts. The list's distances and energies, per Ce or Pu atom, are from rougher runs with fewer k-points, on the structure relaxed from parallel spins. With the full k-points, and relaxed only where that promised a gain, this state lies 28 meV per Ce or Pu atom below parallel spins. Relaxing this order promised next to no gain, so its structure is the one to which the parallel start relaxed. The list leaves out further states, from +32 up. In the list, the states at +28 and +32 are metals.", "The ground state's band edges weren't searched for again with spin–orbit coupling, so its gap with that may be too wide."]}}